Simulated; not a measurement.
{"formula": "BaCrSeO6", "space_group": "C2", "property": "electronic permittivity and Born charges", "method": {"name": "HSE06 perturbation theory, with the ions held, on the structure from r²SCAN, in its magnetic order and averaged over that order's domains", "program": "dft", "known_error": "In our tests of HSE06 on 15 magnetic insulators, beside four in which it gave no value or didn't finish, the electronic permittivity was typically 6% from the measured one, and no crystal's mean error was much over 10%, except in two compounds of Eu, whose values were 20 and 51% too high."}, "notes": ["The indices and the reflectance, at normal incidence, hold well below the gap and above the vibrations, and the polarisability is by Clausius and Mossotti's relation. A single permittivity is a mean over directions, and the single index and the reflectance follow from the mean electronic permittivity. The principal indices are listed lowest first, and the birefringence is their spread.", "Tensors have x along a and y in the plane of a and b, and a Born tensor is that of the atom at its site's listed position, with a row for each direction of the field. An element's sites are numbered in the structure's order.", "The structure's stability wasn't tested in HSE06.", "The remaining notes are on the crystal's structure and ground state.", "r²SCAN can choose the wrong magnetic order, or give one to a crystal that really has none."], "caution": "Some of these results are doubtful; see the notes after them.", "values": {"electronic_permittivity": 3.86, "refractive_index": 1.96, "principal_refractive_indices": [1.769, 2.026, 2.084], "birefringence": 0.315, "reflectance_below_the_gap": 0.106, "electronic_polarisability_Å3_per_formula_unit": 14.4, "electronic_permittivity_tensor": [[4.33, 0, 0.14], [0, 4.1, 0], [0.14, 0, 3.15]], "born_charges_e": [{"site": "Ba", "mean": 2.94, "tensor": [[2.46, 0, 0.2], [0, 2.48, 0], [0.02, 0, 3.88]]}, {"site": "Cr", "mean": 3.87, "tensor": [[5.13, 0, 0.43], [0, 4.28, 0], [0.26, 0, 2.19]]}, {"site": "Se", "mean": 4.79, "tensor": [[6.24, 0, -0.77], [0, 5.66, 0], [0.26, 0, 2.48]]}, {"site": "O1", "mean": -1.92, "tensor": [[-1.63, 0.3, -0.4], [0.16, -2.72, 0.2], [-0.52, 0.03, -1.4]]}, {"site": "O2", "mean": -1.91, "tensor": [[-2.72, 0.37, 0.56], [0.17, -1.58, 0.27], [0.23, 0.41, -1.42]]}, {"site": "O3", "mean": -1.97, "tensor": [[-2.57, -0.75, -0.09], [-0.9, -1.9, -0.59], [0.02, -0.51, -1.45]]}]}, "structure": {"cell": {"a": 5.05, "b": 8.49, "c": 5.776, "beta": 91.51}, "sites": [["Ba", "2a", 0, 0, 0], ["Cr", "2b", 0, 0.6727, 0.5], ["Se", "2b", 0, 0.3296, 0.5], ["O", "4c", 0.1106, 0.4887, 0.68], ["O", "4c", 0.183, 0.1935, 0.6797], ["O", "4c", 0.2078, 0.8007, 0.6839]], "relaxed_in": "r²SCAN", "starting_structure": "a calculated one from the Alexandria database"}, "ground_state": {"method": "r²SCAN", "program": "dft", "energy_above_hull_meV_per_atom": 149, "magnetic_order": "antiferromagnetic"}, "notes_on_the_results": {"notes": ["Where the gap without exact exchange is narrow or closed, as it is here, HSE06's electronic permittivity can be far off.", "The remaining notes are on the crystal's structure and ground state.", "Without a U, the gap in r²SCAN of a compound with moments on an open d shell can be several times too narrow."]}, "run_times": {"this_property": ["HSE06 single point (18 atoms, 45 k-points, spin-polarised): 2.2 min on 16 vCPUs (Intel Xeon).", "HSE06 DFPT permittivity and Born charges with their ground state (18 atoms, 45 k-points, further k-points of its own for the field's response, spin-polarised): 8.9 min on 32 vCPUs (Intel Xeon).", "Together these used 5.3 vCPU-hours."]}}